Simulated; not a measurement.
{"formula": "TlEuPS4", "space_group": "Pnma", "property": "magnetic ordering temperature, exchange couplings and magnons", "method": {"name": "r²SCAN+U (U = 5.4 eV on Eu) linear response, with a classical Monte Carlo", "program": "The DFT code and UppASD 6.0.2", "known_error": "It gave 0.5 to 2.9 times the measured one, and came within a quarter for none."}, "notes": ["These values belong to the calculated collinear order, which may well not be the real one, and another order would have others.", "The spins are turned slightly, with all the electrons free to relax, and the energy is mapped on E = −Σ J e·e over pairs of unit vectors, so a positive J favours parallel spins.", "The Curie–Weiss temperature is much rougher than an ordering temperature, and can have the wrong sign where couplings compete.", "A coupling's neighbours are the number of such pairs that an atom of its first site has, on average.", "With the same couplings, quantum spins S would have mean-field and Curie–Weiss temperatures (S + 1)/S times as large as these classical ones.", "The model leaves out the spins' dipolar energy, which matters where they order at a few kelvin.", "With a U the couplings and magnons may still be too strong. Classical spins order too low, which can hide that in the temperature.", "The values leave out spin–orbit coupling.", "The remaining notes are on the crystal's structure and ground state.", "r²SCAN can make the volume of a compound of divalent Eu 5% too small.", "r²SCAN puts europium's filled 4f states too high, so the real gap may be much wider than r²SCAN's.", "With spin–orbit coupling a gap in r²SCAN+rVV10 is usually too narrow, so it needn't be nearer the real one than the gap without.", "r²SCAN+rVV10 can choose the wrong magnetic order, or give one to a crystal that really has none."], "caution": "Some of these results are doubtful; see the notes after them.", "values": {"neel_temperature_K": 3.5, "mean_field_temperature_K": 6.8, "curie_weiss_temperature_K": -5.4, "model_keeps_the_order": true, "magnon_bandwidth_meV": 0.55, "mean_spins_with_what_they_induce_μB": {"Eu": 7.0}, "chief_couplings": [{"pair": "Eu–Eu", "distance_Å": 5.08, "neighbours": 2, "spins": "opposed", "J_meV": 0.06}, {"pair": "Eu–Eu", "distance_Å": 6.03, "neighbours": 4, "spins": "opposed", "J_meV": -0.42}, {"pair": "Eu–Eu", "distance_Å": 6.52, "neighbours": 2, "spins": "parallel", "J_meV": 0.07}]}, "structure": {"cell": {"a": 12.06, "b": 6.542, "c": 8.688}, "sites": [["Tl", "4c", 0.1013, 0.25, 0.1274], ["Eu", "4c", 0.1415, 0.25, 0.6077], ["P", "4c", 0.3475, 0.25, 0.8766], ["S", "4c", 0.4343, 0.25, 0.0787], ["S", "4c", 0.4474, 0.25, 0.6875], ["S", "8d", 0.2451, -0.0001, 0.8665]], "relaxed_in": "r²SCAN+rVV10", "starting_structure": "a calculated one from the Materials Project"}, "ground_state": {"method": "r²SCAN+rVV10", "program": "dft", "energy_above_hull_meV_per_atom": 0, "magnetic_order": "antiferromagnetic", "kind_of_order_is_decided_in_this_method": false}, "notes_on_the_results": {"notes": ["Europium's couplings are weak, so they can be sensitive to the PAW data, to the U, and to the orbitals on which that acts, which here are orthogonalised pseudo-atomic ones.", "In this calculation it is an insulator.", "All of one atom's couplings add up to: Eu +1.75 meV. In such a sum each counts as positive where it favours this order. The model fades them out between 7 and 14 Å, and each sum is of the faded ones, though the chief couplings are given whole. In the model, parallel spins lie 1.6 meV per spin above this order, with the structure held.", "In the model this order is stable against every small turn, so no spiral, canting or other order lies lower.", "In one direction its order has next to no stiffness, since its layers or chains are hardly coupled or since couplings cancel, and a lone layer or chain of such spins never quite orders. So the Monte Carlo's figure is only an estimate: the temperature at which the order spreads across the finite sample that was simulated, or across one of its layers. Whether and where the real crystal orders would depend on its anisotropy and on quantum fluctuations, which are left out.", "The magnons are from linear spin-wave theory without anisotropy, and long waves travel at 0.28 km/s in the fastest direction and 0.04 in the slowest. But the long waves depend too much on distant couplings for that to be given as a value.", "The response is on a k-mesh of 32 points, with a smearing of 0.05 eV.", "The remaining notes are on the crystal's structure and ground state.", "The magnetic order is undecided, since the lowest states are too close to rank with confidence."]}, "run_times": {"this_property": ["r²SCAN+U single point (28 atoms, 24 k-points, spin-polarised, light settings): 19 s on 16 vCPUs (AMD EPYC).", "r²SCAN+U single point with exchange couplings (28 atoms, 32 k-points, spin-polarised): 17 min on 16 vCPUs (Intel Xeon).", "UppASD, classical Heisenberg Monte Carlo temperature scan with the model's ground state and spin waves (4 spins and 124 couplings per cell, supercells of some thousands of spins): 2.5 min on 2 vCPUs (AMD EPYC).", "Together these used 4.7 vCPU-hours."]}}